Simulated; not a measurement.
{"formula": "Sr2RhCu3Ge4", "space_group": "P-4m2", "property": "orbital make-up of the electronic states", "method": {"name": "r²SCAN, with Löwdin's projections of the states", "program": "our DFT code", "known_error": "In our tests on 61 crystals, our DFT code and VASP agreed within 0.05 eV on a centre and 1 point on a share nine times in ten, but another choice of orbitals often changes a share by 10 to 60% of itself, and typically moves a centre by 0.1 eV, or by 0.3 for an early metal's d and 0.7 for a metal's p."}, "notes": ["Our DFT code projects the states on free atoms' orbitals, made orthogonal by Löwdin's method, and our own script averages over energy, so counts and shares are approximate.", "A shell's centre is the mean energy of the middle 80% of its filled states, over all its element's atoms, and its marks are the means around their 10% and 90% points. Its count includes its share of the bonds, so a formally empty shell has one too.", "Energies are from the Fermi level, and states are counted down to −12 eV, or −17 for Ge 4s and Ge 4p. A shell may have gaps between its marks, so its centre is a mean and needn't be a level. Weight in a distant band can pull a mark far out, and the centre too.", "Densities of states are of both spins, and are converged to about 5%, except beside narrow peaks and in dips. Those at the Fermi level are averaged over about 0.1 eV, so beside a steep edge they take in its tail.", "The rest of the states lies in shells that aren't named, such as most elements' outer s, or in no orbital, as between the atoms. Most metals' empty p shells aren't projected on, so their neighbours' counts and shares take in part of that weight.", "The empty d shell of Sr is projected on for the shares, and not for the counts.", "The d shell of Sr is wide enough to take in part of the neighbours' states, so its weight at the Fermi level can be too high."], "structure": {"cell": {"a": 4.264, "c": 10.198}, "sites": [["Sr", "2g", 0, 0.5, 0.2518], ["Rh", "1a", 0, 0, 0], ["Cu", "1b", 0.5, 0.5, 0], ["Cu", "2g", 0, 0.5, 0.6288], ["Ge", "1c", 0.5, 0.5, 0.5], ["Ge", "1d", 0, 0, 0.5], ["Ge", "2g", 0, 0.5, 0.8766]], "relaxed_in": "r²SCAN", "starting_structure": "a calculated one from the Alexandria database"}, "values": {"filled_shells": {"Rh 4d": {"electrons_per_atom": 8.5, "centre_eV": -2.66, "lower_mark_eV": -4.5, "upper_mark_eV": -0.9}, "Cu 3d": {"electrons_per_atom": 9.7, "centre_eV": -3.43, "lower_mark_eV": -4.2, "upper_mark_eV": -2.4}, "Ge 4s": {"electrons_per_atom": 1.6, "centre_eV": -8.65, "lower_mark_eV": -10.5, "upper_mark_eV": -3.0}, "Ge 4p": {"electrons_per_atom": 3.3, "centre_eV": -3.0, "lower_mark_eV": -5.8, "upper_mark_eV": -0.6}}, "states_at_the_fermi_level_per_eV_per_atom": 0.47, "mean_states_per_eV_per_atom_in_ranges_from_the_fermi_level": {"−1.5 to 0 eV": 0.47, "−0.3 to 0 eV": 0.45, "0 to 0.3 eV": 0.47, "0 to 1.5 eV": 0.36}, "shares_at_the_fermi_level_percent": {"Ge 4p": 41, "Rh 4d": 20, "Sr 4d": 17, "Cu 3d": 9, "Ge 4s": 5, "the rest": 8}, "states_at_the_fermi_level_per_eV_per_atom_of_its_element": {"Sr 4d": 0.41, "Rh 4d": 0.94, "Cu 3d": 0.14, "Ge 4s": 0.056, "Ge 4p": 0.48}}, "ground_state": {"method": "r²SCAN", "program": "our DFT code", "energy_above_hull_meV_per_atom": 73, "magnetic_order": "none"}, "notes_on_the_results": {"notes": ["Within 1.5 eV of the Fermi level the density of states, per eV and atom and averaged over about 0.1 eV, is highest (0.60) at −1.30 eV. Within 1.5 eV of the Fermi level it is lowest (0.23) at +1.40 eV."]}, "run_times": {"this_property": ["Our DFT code, r²SCAN single point with density of states, 2 runs (10 atoms, 256 k-points, 1,792-point k-mesh for the density of states): 34 to 41 s each on 16 vCPUs (AMD EPYC).", "Of these, the runs added for the analysis of the shells (methods run: r²SCAN) used 9.1 vCPU-minutes.", "Of these, the runs added for the analysis of the Fermi level (methods run: r²SCAN) used 11 vCPU-minutes.", "A calculation may also rest on runs that weren't added for it."]}}